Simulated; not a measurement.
{"formula": "CsRb2InBi2", "space_group": "Ibam", "property": "relaxed structure and formation energy", "method": {"name": "r²SCAN+rVV10", "program": "dft"}, "notes": ["A learned potential took the relaxation's first steps, and DFT finished it. No distortion of lower symmetry was looked for, except any that an order of spins or orbitals brings, so the crystal may be unstable against one.", "The values with spin–orbit coupling rest on a further run, with no atom moved. All the others leave it out.", "The hull is built from a list of measured and predicted phases of these elements, in the same method. Most of those were relaxed by a learned potential and then loosely by DFT, which in a few left the potential's cell as it was.", "Without spin–orbit coupling, which lowers free atoms of Tl, Pb, Bi and Po, the cohesive energy is too high.", "The formation energy is relative to bcc Cs, bcc Rb, fcc In and rhombohedral Bi.", "Our list of phases has no other structure of this formula, so none was compared.", "Its two gaps alone don't show whether spin–orbit coupling has inverted the bands.", "Without spin–orbit coupling, the gap in r²SCAN+rVV10 of a compound of Pb, Bi or Po can be far wider than the real one, as it is in PbTe and Bi₂Te₃.", "With spin–orbit coupling a gap in r²SCAN+rVV10 is usually too narrow, unless the bands are inverted, so it needn't be nearer the real one than the gap without."], "caution": "Some of these results are doubtful; see the notes after them.", "structure": {"cell": {"a": 9.364, "b": 15.472, "c": 7.74}, "sites": [["Cs", "4a", 0, 0, 0.25], ["Rb", "8j", 0.1888, 0.3269, 0], ["In", "4b", 0.5, 0, 0.25], ["Bi", "8j", 0.1821, 0.599, 0]], "relaxed_in": "r²SCAN+rVV10", "before_relaxation": {"source": "a calculated one from the Alexandria database", "space_group": "Ibam", "cell": {"a": 9.594, "b": 15.657, "c": 8.007}, "sites": [["Cs", "4a", 0, 0, 0.25], ["Rb", "8j", 0.1777, 0.3232, 0], ["In", "4b", 0.5, 0, 0.25], ["Bi", "8j", 0.1835, 0.5951, 0]]}}, "values": {"formation_energy_eV_per_atom": -0.486, "energy_above_hull_meV_per_atom": 24, "cohesive_energy_eV_per_atom": 2.18, "band_gap_eV": 0.38, "gap_is_direct": true, "least_direct_gap_eV": 0.38, "density_g_per_cm3": 4.96, "volume_Å3_per_atom": 46.72, "magnetic_order": "none", "formation_energy_with_spin_orbit_eV_per_atom": -0.486, "band_gap_with_spin_orbit_eV": 0.08, "least_direct_gap_with_spin_orbit_eV": 0.08, "dimensions_of_bonding": 3, "is_polar": false, "nearest_neighbours_Å": {"In–Bi": 3.0, "Rb–Bi": 3.66, "Cs–Bi": 3.87}, "neighbours": {"Cs": "4 Bi at 3.87 Å, 2 Cs at 3.87 Å and 4 Rb at 4.41 Å", "Rb": "5 Bi at 3.66 to 4.21 Å, 2 In at 3.75 Å, 2 Cs at 4.41 Å and 2 Rb at 4.69 Å", "In": "4 Bi at 3.00 Å and 4 Rb at 3.75 Å", "Bi": "2 In at 3.00 Å (80° apart), 4 Rb (1 at 3.66, 1 at 3.73 and 2 at 4.04 Å) and 2 Cs at 3.87 Å [1 more Rb at 4.21 Å]"}, "shortest_distances_of_other_pairs_Å": {"In–In": 3.87}, "lowest_mixture_of_other_formulas": [{"formula": "Cs7In4Bi6", "space_group": "P-1", "share_of_atoms": 0.405, "formation_energy_eV_per_atom": -0.53, "structure_is_from": "the Materials Project"}, {"formula": "Rb6InBi3", "space_group": "P2_1/m", "share_of_atoms": 0.357, "formation_energy_eV_per_atom": -0.506, "structure_is_by_analogy": true}, {"formula": "Rb3InBi2", "space_group": "Ibam", "share_of_atoms": 0.214, "formation_energy_eV_per_atom": -0.482, "structure_is_from": "Alexandria"}, {"formula": "RbBi", "space_group": "P2_1/c", "share_of_atoms": 0.024, "formation_energy_eV_per_atom": -0.483, "structure_is_from": "the Materials Project"}], "energy_above_that_mixture_meV_per_atom": 24}, "notes_on_the_results": {"notes": ["With a gap as narrow as this crystal's, r²SCAN+rVV10 can put the wrong valley lowest, as it does in Ge.", "No moments survive from a start with parallel spins.", "The band gap is direct, at Γ."], "on_the_method": {"known_error": "On compounds with a large volume per atom in our tests, it missed measured formation enthalpies by 0.06 eV per atom and volumes by 1.7% on average. Its competing phases and elements may have used any of our builds. Put on one zero, their energies agreed within 0.13 meV per atom in nine of ten, but about one magnetic run in fifty ended in another state."}}, "run_times": {"relaxation_and_ground_state": ["The learned potential PET-MAD, first guess at the structure, which DFT may not use (12 atoms): 17 s on 4 vCPUs (AMD EPYC).", "r²SCAN+rVV10 single point, 4 runs (12 atoms): from 11 s (24 k-points, light settings) to 27 s (16 k-points, spin-polarised) on 4 vCPUs (Intel Xeon), summing to 82 s.", "r²SCAN+rVV10 relaxation, 2 runs (12 atoms): 7 s (72 k-points, 2 steps) and 9 s (32 k-points, 6 steps) on 16 vCPUs (AMD EPYC).", "r²SCAN+rVV10 single point with band energies, 2 runs (12 atoms, 48 k-points): 5 s (bands at 16 k-points) and 21 s (bands at 65 k-points) on 16 vCPUs.", "r²SCAN+rVV10 single point with band energies (12 atoms, 48 k-points, bands at 6 k-points): 30 s on 4 vCPUs (Intel Xeon).", "r²SCAN+rVV10+SOC single point with band energies, 2 runs (12 atoms, 24 k-points): 18 s (with a search for the band edges over many further k-points) and 22 s (bands at 9 k-points) on 16 vCPUs.", "Together these used 30 vCPU-minutes."]}}